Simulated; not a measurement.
{"formula": "Ag(VO)2(PO4)2", "space_group": "P2_1/c", "property": "a calculation that gave no result", "of": {"calculation": "magnetocrystalline anisotropy", "settings": {"functional": "r2SCAN", "self-consistent": false}}, "method": {"name": "magnetocrystalline anisotropy, for the crystal as relaxed in r²SCAN+U (U = 1 eV on V)", "program": "dft"}, "notes": ["The remaining notes are on the crystal's structure and ground state.", "r²SCAN+U can choose the wrong magnetic order, or give one to a crystal that really has none.", "A U can give moments to a compound with one d electron that really has none, as it does the metal SrVO₃, and VO₂, whose ions really pair."], "structure": {"cell": {"a": 5.253, "b": 8.12, "c": 16.939, "beta": 92.33}, "sites": [["Ag", "4e", 0.0581, 0.2174, 0.1823], ["V", "4e", 0.1472, 0.6334, 0.5708], ["V", "4e", 0.4636, 0.0329, 0.3514], ["P", "4e", 0.3518, 0.0774, 0.8167], ["P", "4e", 0.3682, 0.235, 0.516], ["O", "4e", 0.1109, 0.0322, 0.8595], ["O", "4e", 0.138, 0.1462, 0.0124], ["O", "4e", 0.1859, 0.6887, 0.1101], ["O", "4e", 0.2298, 0.5764, 0.8203], ["O", "4e", 0.3219, 0.5055, 0.2344], ["O", "4e", 0.3414, 0.1104, 0.4469], ["O", "4e", 0.3473, 0.1359, 0.5937], ["O", "4e", 0.353, 0.2347, 0.3014], ["O", "4e", 0.3813, 0.6737, 0.4855], ["O", "4e", 0.4041, 0.5195, 0.6408]], "relaxed_in": "r²SCAN+U (U = 1 eV on V)", "starting_structure": "a measured one from the Crystallography Open Database"}, "ground_state": {"method": "r²SCAN+U", "program": "dft", "energy_above_hull_meV_per_atom": 0, "magnetic_order": "antiferromagnetic"}, "notes_on_the_results": {"notes": ["The anisotropy is not settled, since second variation couldn't be solved, and self-consistent runs alone aren't made for an order of so low a symmetry. The finest k-mesh has 16 points, with a smearing of 0.05 eV."]}, "run_times": {"this_calculation": ["r²SCAN single point with force-theorem magnetic anisotropy, stopped by an error (120 atoms, 16 k-points, spin-polarised): 31 min on 16 vCPUs (AMD EPYC).", "r²SCAN single point (120 atoms, 16 k-points, spin-polarised): 4.6 min on 16 vCPUs (AMD EPYC).", "pymatgen, Ewald sums of magnetic dipoles: 1 s on 4 vCPUs (AMD EPYC).", "Together these used 9.4 vCPU-hours."]}}